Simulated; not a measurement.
{"formula": "TiFeB3", "space_group": "Cmcm", "property": "plasma frequency and Fermi velocity", "method": {"name": "r²SCAN", "program": "The DFT code and BoltzTraP2 26.3.1", "known_error": "In our tests on 28 metals, its plasma frequencies missed the measured ones by 13% in the median and were mostly too high, most of all in the magnets Fe and FeSn, at 1.7 and 2.6 times the measured."}, "notes": ["BoltzTraP2 interpolated the bands from 1236 irreducible k-points. The sums over the Fermi surface are at 300 K, without spin–orbit coupling, averaged over magnetic domains. The plasma frequency is Drude's, unscreened. All electrons are taken to have one mean free path λ, which isn't calculated. Correlations that make electrons heavier are left out.", "These are the figures of the magnetic order that is given, and can change much with that order.", "The remaining notes are on the crystal's structure and ground state.", "r²SCAN puts the magnetic metals Cr, Fe and Co too low in energy beside many of their compounds, so one that has been made can seem unstable, most of all where that element is among its competing phases.", "r²SCAN can give a metal moments that are too large, or that the real one lacks, and can choose the wrong order."], "caution": "The crystal's structure or ground state is in some doubt; see the notes after the results.", "structure": {"cell": {"a": 3.132, "b": 17.866, "c": 2.992}, "sites": [["Ti", "4c", 0, 0.0742, 0.25], ["Fe", "4c", 0, 0.7941, 0.25], ["B", "4c", 0, 0.3769, 0.25], ["B", "4c", 0, 0.4753, 0.25], ["B", "4c", 0, 0.6754, 0.25]], "relaxed_in": "r²SCAN", "starting_structure": "a calculated one from the Alexandria database"}, "values": {"plasma_frequency_eV": 2.35, "rms_fermi_velocity_1e5_m_per_s": 2.62, "resistivity_times_mean_free_path_1e-16_ohm_m2": 25.2, "lowest_plasma_frequency_eV": 1.98, "highest_plasma_frequency_eV": 2.54, "resistivity_times_mean_free_path_along_best_axis_1e-16_ohm_m2": 21.2, "resistivity_times_mean_free_path_along_worst_axis_1e-16_ohm_m2": 34.1}, "ground_state": {"method": "r²SCAN", "program": "dft", "energy_above_hull_meV_per_atom": 44, "magnetic_order": "antiferromagnetic"}, "notes_on_the_results": {"notes": ["The plasma frequency is 2.54 eV along c, 2.47 along b and 1.98 along a, with a root mean square of 2.35. On their own k-mesh, these sums have 0.26 states per eV and atom at the Fermi level.", "The resistivity times λ is 21.2 × 10⁻¹⁶ Ω m² along c, 23.5 along b and 34.1 along a, with a harmonic mean of 25.2.", "The remaining notes are on the crystal's structure and ground state.", "A non-collinear magnetic order, of which none was calculated, is likely to be lower.", "In its magnetic order, a distortion shifts atoms by up to 0.06 Å, which is averaged out in the structure that is given."]}, "run_times": {"this_property": ["r²SCAN single point with band energies, 11 runs (40 atoms, 360 k-points, spin-polarised): from 75 s (bands at 65 k-points) to 3.5 min (bands at 320 k-points) on 16 vCPUs (AMD EPYC), summing to 27 min.", "BoltzTraP2, band interpolation and Boltzmann transport, 4 runs (40 atoms, 22 bands): from 4 s (65 irreducible k-points) to 11 s (1,236 irreducible k-points) on 4 vCPUs (Intel Xeon), summing to 26 s.", "Together these used 7.2 vCPU-hours."]}}